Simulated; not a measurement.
{"formula": "Ni3Cu4Zn2", "space_group": "C2/m", "property": "plasma frequency and Fermi velocity", "method": {"name": "r²SCAN", "program": "The DFT code and BoltzTraP2 26.3.1", "known_error": "In our tests on 28 metals, its plasma frequencies missed the measured ones by 13% in the median and were mostly too high, most of all in the magnets Fe and FeSn, at 1.7 and 2.6 times the measured."}, "notes": ["BoltzTraP2 interpolated the bands from 1528 irreducible k-points. The sums over the Fermi surface are at 300 K, without spin–orbit coupling. The plasma frequency is Drude's, unscreened. All electrons are taken to have one mean free path λ, which isn't calculated. Correlations that make electrons heavier are left out."], "structure": {"cell": {"a": 7.977, "b": 3.586, "c": 7.567, "beta": 108.77}, "sites": [["Ni", "2a", 0, 0, 0], ["Ni", "4i", 0.3346, 0, 0.4451], ["Cu", "4i", 0.0023, 0, 0.3373], ["Cu", "4i", 0.3341, 0, 0.111], ["Zn", "4i", 0.3319, 0, 0.7745]], "relaxed_in": "r²SCAN", "starting_structure": "a calculated one from the Alexandria database"}, "values": {"plasma_frequency_eV": 6.0, "rms_fermi_velocity_1e5_m_per_s": 5.63, "resistivity_times_mean_free_path_1e-16_ohm_m2": 8.09, "lowest_plasma_frequency_eV": 5.89, "highest_plasma_frequency_eV": 6.12, "resistivity_times_mean_free_path_along_best_axis_1e-16_ohm_m2": 7.49, "resistivity_times_mean_free_path_along_worst_axis_1e-16_ohm_m2": 8.5}, "ground_state": {"method": "r²SCAN", "program": "dft", "energy_above_hull_meV_per_atom": 47, "magnetic_order": "none"}, "notes_on_the_results": {"notes": ["The plasma frequency is 6.12 eV along c, 5.98 normal to the bc plane and 5.89 along b, with a root mean square of 6.00. On their own k-mesh, these sums have 0.49 states per eV and atom at the Fermi level.", "The resistivity times λ is 7.49 × 10⁻¹⁶ Ω m² at 8° from a, 8.35 at 8° from the normal to the ab plane and 8.50 along b, with a harmonic mean of 8.09."]}, "run_times": {"this_property": ["r²SCAN single point with band energies, 6 runs (9 atoms, 480 k-points): from 13 s (bands at 198 k-points) to 21 s (bands at 608 k-points) on 16 vCPUs (AMD EPYC), summing to 98 s.", "BoltzTraP2, band interpolation and Boltzmann transport, 3 runs (9 atoms, 6 bands): from 8 s (198 irreducible k-points) to 19 s (1,528 irreducible k-points) on 4 vCPUs (AMD EPYC), summing to 38 s.", "Together these used 29 vCPU-minutes."]}}